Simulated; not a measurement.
{"formula": "BaO", "space_group": "Fm-3m", "property": "the gap in a hybrid that is tuned to an exact condition in this crystal", "method": {"name": "an optimally tuned hybrid, starting from the crystal as relaxed in r²SCAN", "program": "Our DFT code; Quantum ESPRESSO 7.5 and the patched development version 8.0dev_s227 for the tuning; Wannier90 4.0.3", "run_in": "an optimally tuned hybrid with spin–orbit coupling", "in_general": "It is a PBE-based variant of Wing et al.'s hybrid (arXiv:2012.03278). Exact exchange has a share 1/ε∞ at long range. At short range it is tuned until removing an electron from a valence Wannier function costs its level's depth. Elements beyond Ni bring spin–orbit coupling. On 16 simple solids' measured cells, ours missed measured gaps by 0.13 eV on average, 0.4 at worst, allowing for omitted zero-point motion. Quantum ESPRESSO gives the energies, Wannier90 the function, pydefect the images' term and our DFT code the bands. Our own scripts find the share and the function's level and spread, and take spin–orbit coupling and off-mesh edges from a simpler hybrid.", "caveats": ["With r²SCAN's permittivity in place of a hybrid's, this version's gaps lay 0.1 eV under the published method's on average in 16 solids, and 0.3 eV under at most."]}, "notes": ["The crystal as relaxed in r²SCAN was calculated, with no atom moved, in a hybrid based on PBE whose share of exact exchange changes smoothly with the distance between electrons, from one value to another, and is half-way at 1.3 Å. That distance, set by a range parameter of 0.2 per bohr, is held fixed. Quantum ESPRESSO and Wannier90 tuned the share, and our DFT code gave the bands.", "The share at short range was tuned on a Wannier function of the topmost isolated valence bands (3 per formula unit), the one whose mean level was highest in a first trial. Its centre is at O, and its spread is 1.78 Å²."], "values": {"band_gap_by_the_optimally_tuned_hybrid_in_eV": 3.97, "excess_of_the_least_direct_gap_over_the_band_gap_by_the_optimally_tuned_hybrid_in_eV": 0, "tuned_share_of_exact_exchange_at_short_range_in_%": 22.8, "spread_of_the_Wannier_function_that_it's_tuned_on_in_Å²": 1.78}, "structure": {"cell": {"a": 5.544}, "sites": [["Ba", "4a", 0, 0, 0], ["O", "4b", 0.5, 0.5, 0.5]], "relaxed_in": "r²SCAN", "starting_structure": "a measured one from the Crystallography Open Database"}, "notes_on_the_results": {"notes": ["At long range the share is 25.8%, the inverse of the electronic permittivity, which by perturbation theory in r²SCAN is 3.88.", "In exact theory, taking an electron out of the highest filled level costs just that level's depth. A solid's bands are too spread out to show whether a hybrid obeys this, so it is asked of the function. In a cell of 26 atoms, with 0.65 eV added for the hole's periodic images, taking the electron out cost 0.11 eV more than the depth at a share of 20%, and 0.27 eV less than the depth at a share of 30%. A straight line through those gives the tuned share, 22.8%. An error of a tenth in the images' term would move that by 1.7 points.", "Band gap in the tuned hybrid, with spin–orbit coupling: 3.97 eV, direct, at X. Without the coupling the band gap is 4.01 eV."]}, "run_times": {"this_calculation": ["Our DFT code, r²SCAN DFPT permittivity and Born charges with their ground state (2 atoms, 7×7×7 k-mesh): 3 s on 4 vCPUs (Intel Xeon).", "pydefect, image-charge correction: 2 s on 4 vCPUs (AMD EPYC).", "Our DFT code, PBE-based global hybrid single point with band energies (2 atoms, 6×6×6 k-mesh, bands at 1 k-point): 6 s on 16 vCPUs (Intel Xeon).", "Our DFT code, range-separated hybrid single point (2 atoms, 6×6×6 k-mesh): 3 s on 16 vCPUs (Intel Xeon).", "Our DFT code, r²SCAN+SOC single point with band energies (2 atoms, 5×5×5 k-mesh, with a search for the band edges over many further k-points): 4 s on 4 vCPUs (Intel Xeon).", "Our DFT code, PBE-based global hybrid+SOC single point (2 atoms, 6×6×6 k-mesh): 32 s on 16 vCPUs (Intel Xeon)."]}}